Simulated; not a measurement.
{"formula": "Ba3Al2Ge2", "space_group": "Immm", "property": "surface energy and work function", "of": {"face": "(0 1 1)", "terminations": ["Ba, with Ba at 0.92 Å and Ge at 1.83 Å beneath it as cut", "Ba, with Ge at 0.91 Å beneath it as cut"]}, "method": {"name": "r²SCAN on a slab", "program": "dft", "known_error": "In our r²SCAN tests, work functions were 0.2 eV too low on average and up to 0.7 (37 faces of 16 crystals), and five elements' mean surface energies within 21% of measurement; compounds' are untested."}, "notes": ["The surface stress is rough: in our test on one face of a metal, it went from 0.8 to 1.9 N/m with the mesh and the thickness.", "The slab's two sides differ, so its energy and stress are their means, and any pair of numbers is in the order of the terminations.", "The slab is bare and stoichiometric. A learned potential (PET-OMat) chose its cut and starting positions, from which r²SCAN relaxed it, with its middle held. A reconstruction may have been missed, and no other thickness was tried."], "values": {"mean_surface_energy_J_per_m2": 0.78, "work_function_eV": [2.48, 2.14], "mean_tensile_surface_stress_averaged_over_directions_N_per_m": 0.7, "outer_atoms_move_out_from_slab_middle_A": [{"Ba": -0.18}, {"Ba": -0.19}]}, "structure": {"cell": {"a": 4.348, "b": 5.165, "c": 20.018}, "sites": [["Ba", "2a", 0, 0, 0], ["Ba", "4j", 0.5, 0, 0.1839], ["Al", "4i", 0, 0, 0.4353], ["Ge", "4j", 0.5, 0, 0.3651]], "relaxed_in": "r²SCAN", "starting_structure": "a calculated one from the Materials Project", "slab": {"atoms": 21, "thickness_A": 15.0, "surface_cell": {"a": 4.35, "b": 10.56, "gamma": 78.1}}}, "ground_state": {"method": "r²SCAN", "program": "dft", "energy_above_hull_meV_per_atom": 0, "magnetic_order": "none"}, "notes_on_the_results": {"notes": ["The cut breaks 13.3 Ba–Al (3.52 to 3.62 Å), 13.3 Ba–Ge (3.52 to 3.74 Å) and 8.9 Ba–Ba (4.28 to 4.29 Å) bonds per nm², for the two new faces together.", "Another cut of this face gives 0.77 J/m²."]}, "run_times": {"this_property": ["The learned potential PET-OMat, first guess at the structure, which DFT may not use (7 atoms): 8 s on 4 vCPUs (AMD EPYC).", "The learned potential PET-OMat, screening and relaxations of candidate slabs, 3 runs (at most 112 atoms): from 39 s (1 face) to 2.5 min (13 faces) on 16 vCPUs (AMD EPYC), summing to 3.9 min.", "r²SCAN relaxation in a fixed cell, 4 runs (cell with vacuum): from 18 s (14 atoms, 63 k-points, 4 steps) to 87 s (21 atoms, 36 k-points, 5 steps) on 16 vCPUs (AMD EPYC), summing to 3.9 min.", "r²SCAN single point, 8 runs: from 19 s (14 atoms, 143 k-points, cell with vacuum) to 94 s (21 atoms, 78 k-points, cell with vacuum) on 16 vCPUs (AMD EPYC), summing to 6.1 min.", "Together these used 3.7 vCPU-hours.", "These runs were for 4 cuts of its faces together."]}}